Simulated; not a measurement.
{"formula": "GdOsIrSi2", "space_group": "I-4m2", "property": "Mössbauer parameters", "of": {"nucleus": "189Os"}, "method": {"name": "r²SCAN", "program": "dft", "known_error": "These runs use the DFT code's usual PAW data, as the ground state did."}, "notes": ["The parameters are for atoms at rest. Velocities are for the γ ray of 36.2 keV. The coupling is eQVzz, for the ground level's tabulated quadrupole moment Q of +860 mb (Stone, IAEA, INDC(NDS)-0833, 2021).", "The hyperfine field rests on the calculated magnetic order, leaves out its orbital and dipolar parts, which can be as large, and isn't given as a value. It has hardly been tested at this nucleus, and may be several times off.", "The isomer shift is against a source of ¹⁸⁹Ir, from the density at the nucleus by a straight line that is fitted to the measured shifts of 5 sites. So few sites, none of them in an alloy, make the known error itself unsure, and three of them are complex ions, which we calculated in salts of our own choice. We haven't compared this nucleus's calculated couplings with measured ones.", "Spin–orbit coupling is left out, which can move the gradients at and beside Gd, Os and Ir. In our tests it moved some heavy elements' by next to nothing, and Bi's in Bi₂Se₃ by over half.", "The gradients are those of the magnetic state, whose order, uneven filling of the orbitals or slight distortion can give a site a gradient or an asymmetry that the structure's symmetry forbids.", "The remaining notes are on the crystal's structure and ground state.", "r²SCAN can choose the wrong magnetic order in a metal."], "structure": {"cell": {"a": 4.136, "c": 9.777}, "sites": [["Gd", "2a", 0, 0, 0], ["Os", "2c", 0, 0.5, 0.25], ["Ir", "2d", 0, 0.5, 0.75], ["Si", "4e", 0, 0, 0.3723]], "relaxed_in": "r²SCAN", "starting_structure": "a calculated one from the Open Quantum Materials Database"}, "values": {"sites": {"Os": {"isomer_shift_mm_per_s": 0.22, "quadrupole_coupling_mm_per_s": 4.38, "Vzz_1e21_V_per_m2": 6.16, "asymmetry": 0.0, "Vzz_axis": "along c", "contact_hyperfine_field_T": null}}}, "ground_state": {"method": "r²SCAN", "program": "dft", "energy_above_hull_meV_per_atom": 0, "magnetic_order": "antiferromagnetic"}, "notes_on_the_results": {"notes": ["At Os the calculation gives a contact hyperfine field of size 4.9 T.", "By Löwdin's projections in the DFT code, Os's d orbitals hold 7.27 electrons, and dxy + dx²−y² − (dxz + dyz)/2 − dz² is −0.16, with z along the axis of Vzz. These counts move charge from anions to cations, so they compare only between sites with like neighbours, and to about 0.03 electron. A positive imbalance makes Vzz more positive, but uneven p orbitals, which aren't counted, often outweigh it."]}, "run_times": {"this_property": ["r²SCAN single point with electric field gradients (10 atoms, 2,688 k-points, spin-polarised): 3.1 min on 16 vCPUs (Intel Xeon).", "r²SCAN single point with electric field gradients on a coarser k-mesh as a check (10 atoms, 1,152 k-points, spin-polarised): 2.9 min on 16 vCPUs (Intel Xeon).", "r²SCAN single point (10 atoms, 576 k-points, spin-polarised): 50 s on 16 vCPUs (AMD EPYC).", "Together these used 1.8 vCPU-hours."]}}